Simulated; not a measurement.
{"material": "amorphous Ti₀.₉P₀.₁O₂.₀₅ on GaN", "family": "amorphous insulators on GaN and silicon carbide", "design": {"channel": "GaN", "host": "Ti", "guest": "P", "share": 0.1, "nitrogen": 0}, "what": "one cell of amorphous Ti₀.₉P₀.₁O₂.₀₅", "formula": "Ti31O72P4", "method": "Quenched from the melt with the learned potential PET-MAD, which also gave the vibrations, and relaxed with its cell in r²SCAN (our DFT code). The gap with vibrations is from one snapshot, so its difference from the gap at rest is noisy. A gap is at Γ. It passes over one filled level for every 20 anions, and up to as many empty ones that are spread over fewer than ten atoms. The number of empty levels that are passed over is 0 in r²SCAN, 0 in HSE06, and in dielectric-dependent PBE0 0 at rest and 3 in the snapshot. So those four gaps may not all end on the same level. With no empty level passed over in each, and the same filled ones, the gaps would be 3.41, 4.61, 5.24 and 4.82 eV. Our DFT code is version 0.2.0, and VASP is version 6.6.1, in our patched build r10. PET-MAD gives forces in two ways, as the gradient of its energy and by a quicker direct prediction, which needn't agree with it. This cell was quenched with the gradient, and the glasses in the method's own check against measurements with the direct forces. The optical permittivity is from r²SCAN in VASP.", "check_against_measurements": {"summary": "Barriers for holes were compared with 18 photoemission values from three groups, mostly of simple oxides on GaN. A change of insulator within one group's values was 0.63 eV off, against 1.03 eV for predicting no change, but among the metal oxides alone it was hardly better than predicting no change. Barriers for electrons failed the same check (1.6 eV off, no better than no change), and oxynitrides, the interface's own dipole and the other properties are unchecked.", "properties": {"barrier for holes": {"bar": "missed, with an error in a change of 0.63 eV, where 0.5 was allowed and predicting no change gives 1.03", "least_change_taken_as_resolved": "0.65 eV"}}, "failed": {"barrier for electrons": "an error in a change of 1.63 eV, against a bar of 0.50 and 1.60 for predicting no change"}}, "known_limit": "Against 12 measured cases on GaN and SiC, ten of this method's conduction edges were within about 0.8 eV, as often high as low. MgO's was about 3 eV too low, and that of an oxide of Al and Ti 1.5 eV too high. So a change in the barrier for electrons between insulators was no better than predicting none.", "caveats": ["By our own rule, a cell is partly crystallised if its cations' strongest Bragg peak is over half a perfect crystal's. Glassy ones have 0.15 to 0.4 of it, and some lie between.", "The hybrid's gaps of these glasses can miss those of real films by about 2 eV either way. Silica's is 9.9 eV against a measured 8.9 (Afanas'ev and Stesmans, 2000), and MgO's barriers on GaN are 2.3 eV for holes and 0.1 for electrons, against a measured 1.2 and 2.8 (Supardan and colleagues, 2019)."], "quench_ps": 14.7, "partly_crystallised": false, "density_g_cm3": 3.073, "optical_permittivity_zz": 4.247, "gap_ev": {"r2scan": 3.406, "hse06": 4.612, "dielectric_dependent_pbe0": 5.239, "dielectric_dependent_pbe0_with_vibrations": 4.992}, "cations": {"P": {"anions_around": 4.0, "median_bond_angstrom": 1.538}, "Ti": {"anions_around": 5.226, "median_bond_angstrom": 1.906}}, "largest_force_left_ev_angstrom": 0.251, "structure_from_learned_potential": {"lattice_angstrom": [[11.596, 0.0, 0.0], [0.0, 11.596, 0.0], [0.0, 0.0, 11.596]], "sites_fractional": [["O", 0.2433, 0.7555, 0.734], ["O", 0.0406, 0.3836, 0.2061], ["O", 0.5329, 0.2599, 0.8628], ["O", 0.6679, 0.3973, 0.0189], ["O", 0.3132, 0.7684, 0.1431], ["O", 0.1188, 0.7758, 0.2276], ["O", 0.7764, 0.1652, 0.0754], ["Ti", 0.5411, 0.5742, 0.8197], ["Ti", 0.4926, 0.6475, 0.5913], ["O", 0.3512, 0.2018, 0.2587], ["Ti", 0.3354, 0.4561, 0.9827], ["O", 0.3428, 0.2533, 0.7083], ["O", 0.1492, 0.8027, 0.9882], ["Ti", 0.0567, 0.3698, 0.0535], ["Ti", 0.3793, 0.9117, 0.4773], ["O", 0.882, 0.422, 0.738], ["Ti", 0.2456, 0.8534, 0.2657], ["O", 0.5913, 0.245, 0.1704], ["O", 0.9679, 0.6182, 0.363], ["O", 0.1902, 0.5477, 0.4211], ["Ti", 0.711, 0.2251, 0.5412], ["Ti", 0.9327, 0.7171, 0.4791], ["Ti", 0.4506, 0.7011, 0.0795], ["O", 0.4882, 0.4652, 0.6297], ["O", 0.6722, 0.471, 0.7966], ["O", 0.982, 0.9925, 0.1339], ["Ti", 0.0253, 0.0553, 0.7725], ["O", 0.3371, 0.6112, 0.5515], ["O", 0.0502, 0.77, 0.562], ["O", 0.2234, 0.1789, 0.4829], ["P", 0.9412, 0.3095, 0.697], ["O", 0.1929, 0.3946, 0.9759], ["O", 0.5625, 0.0873, 0.9987], ["O", 0.4753, 0.3783, 0.3687], ["Ti", 0.11, 0.7086, 0.698], ["O", 0.5175, 0.8402, 0.0658], ["Ti", 0.0021, 0.2499, 0.3353], ["O", 0.1005, 0.9138, 0.8135], ["O", 0.7156, 0.4306, 0.5426], ["P", 0.2349, 0.5277, 0.5441], ["O", 0.1439, 0.1276, 0.7075], ["O", 0.0346, 0.3772, 0.4156], ["O", 0.7372, 0.0694, 0.5394], ["Ti", 0.5565, 0.4178, 0.496], ["Ti", 0.874, 0.9106, 0.0284], ["Ti", 0.2722, 0.1004, 0.3533], ["P", 0.1824, 0.9085, 0.9206], ["O", 0.8213, 0.8426, 0.1656], ["O", 0.5242, 0.8991, 0.8196], ["O", 0.6442, 0.7958, 0.3289], ["Ti", 0.1058, 0.0745, 0.1289], ["O", 0.8638, 0.257, 0.2619], ["Ti", 0.3879, 0.846, 0.7581], ["Ti", 0.2078, 0.2484, 0.621], ["O", 0.3642, 0.9319, 0.634], ["O", 0.0607, 0.3301, 0.648], ["O", 0.0369, 0.597, 0.0217], ["O", 0.8594, 0.2541, 0.6084], ["O", 0.0423, 0.2092, 0.0487], ["O", 0.923, 0.7758, 0.9653], ["O", 0.957, 0.2206, 0.7973], ["O", 0.917, 0.3677, 0.9805], ["Ti", 0.1742, 0.6796, 0.1087], ["Ti", 0.7648, 0.8869, 0.2974], ["O", 0.1428, 0.5653, 0.6327], ["O", 0.955, 0.1226, 0.4323], ["O", 0.735, 0.9227, 0.9661], ["O", 0.639, 0.631, 0.6723], ["O", 0.385, 0.8002, 0.3467], ["O", 0.9432, 0.0007, 0.6545], ["Ti", 0.7728, 0.4245, 0.9169], ["Ti", 0.6296, 0.2313, 0.9901], ["O", 0.4488, 0.6881, 0.7462], ["O", 0.8407, 0.5805, 0.9275], ["O", 0.7562, 0.2549, 0.8835], ["O", 0.4057, 0.3926, 0.1056], ["O", 0.572, 0.2687, 0.6047], ["O", 0.544, 0.6324, 0.9574], ["O", 0.3149, 0.6065, 0.0143], ["Ti", 0.5195, 0.7097, 0.3521], ["O", 0.2313, 0.9356, 0.4145], ["O", 0.7317, 0.0378, 0.2859], ["Ti", 0.7279, 0.1887, 0.2446], ["O", 0.2629, 0.4023, 0.5636], ["Ti", 0.8867, 0.1935, 0.965], ["O", 0.4263, 0.4575, 0.8447], ["O", 0.9259, 0.0439, 0.9176], ["O", 0.416, 0.0452, 0.4141], ["O", 0.1661, 0.0242, 0.9831], ["O", 0.6793, 0.2515, 0.394], ["Ti", 0.5793, 0.9386, 0.96], ["Ti", 0.7597, 0.5269, 0.655], ["Ti", 0.8814, 0.0174, 0.5123], ["Ti", 0.4555, 0.3084, 0.2291], ["O", 0.1196, 0.1634, 0.2695], ["P", 0.9525, 0.6498, 0.9337], ["O", 0.3102, 0.9067, 0.8868], ["O", 0.008, 0.6572, 0.8134], ["O", 0.4988, 0.7847, 0.5206], ["O", 0.8542, 0.6327, 0.5822], ["O", 0.2375, 0.9987, 0.2049], ["O", 0.8651, 0.8665, 0.4307], ["Ti", 0.0721, 0.5052, 0.3223], ["O", 0.5539, 0.5797, 0.4477], ["Ti", 0.4746, 0.3234, 0.7362], ["O", 0.1684, 0.5567, 0.1998], ["O", 0.5016, 0.6402, 0.212]]}, "structure_after_r2scan": {"lattice_angstrom": [[11.724, -0.139, 0.255], [-0.139, 11.173, -0.182], [0.255, -0.182, 11.393]], "sites_fractional": [["O", 0.2673, 0.8116, 0.637], ["O", 0.9928, 0.3742, 0.2178], ["O", 0.5202, 0.2588, 0.8787], ["O", 0.6741, 0.4152, 0.0255], ["O", 0.3071, 0.7483, 0.1618], ["O", 0.1098, 0.7536, 0.2305], ["O", 0.7997, 0.1913, 0.1093], ["Ti", 0.5447, 0.5751, 0.8206], ["Ti", 0.4912, 0.642, 0.5964], ["O", 0.342, 0.202, 0.2554], ["Ti", 0.3316, 0.4454, 0.9684], ["O", 0.3508, 0.2498, 0.6973], ["O", 0.1723, 0.7945, 0.9865], ["Ti", 0.057, 0.3975, 0.062], ["Ti", 0.3545, 0.9127, 0.4992], ["O", 0.8715, 0.4058, 0.7308], ["Ti", 0.2314, 0.8428, 0.2821], ["O", 0.5814, 0.255, 0.1668], ["O", 0.9521, 0.6106, 0.3652], ["O", 0.1834, 0.5534, 0.4108], ["Ti", 0.7121, 0.2278, 0.5262], ["Ti", 0.9227, 0.7206, 0.4828], ["Ti", 0.4482, 0.7018, 0.0802], ["O", 0.4964, 0.4382, 0.6063], ["O", 0.671, 0.4658, 0.7991], ["O", 0.988, 0.996, 0.1448], ["Ti", 0.0296, 0.0472, 0.7881], ["O", 0.3569, 0.5971, 0.5152], ["O", 0.0496, 0.7735, 0.5518], ["O", 0.2087, 0.1722, 0.4889], ["P", 0.9389, 0.2925, 0.6952], ["O", 0.1895, 0.385, 0.9649], ["O", 0.6008, 0.0803, 0.9976], ["O", 0.4548, 0.4136, 0.3499], ["Ti", 0.1326, 0.7453, 0.6762], ["O", 0.4962, 0.8531, 0.0656], ["Ti", 0.988, 0.2483, 0.3416], ["O", 0.1158, 0.8936, 0.8057], ["O", 0.7231, 0.4179, 0.5373], ["P", 0.2412, 0.5305, 0.5271], ["O", 0.147, 0.1267, 0.7233], ["O", 0.0331, 0.3745, 0.4267], ["O", 0.7399, 0.0657, 0.498], ["Ti", 0.5617, 0.4232, 0.4607], ["Ti", 0.8759, 0.9052, 0.0469], ["Ti", 0.2637, 0.0951, 0.3533], ["P", 0.1991, 0.9013, 0.9105], ["O", 0.8176, 0.856, 0.1952], ["O", 0.5507, 0.8956, 0.8093], ["O", 0.6268, 0.8188, 0.3462], ["Ti", 0.1095, 0.0822, 0.1269], ["O", 0.8272, 0.2491, 0.3475], ["Ti", 0.4226, 0.8633, 0.7295], ["Ti", 0.2079, 0.2486, 0.6256], ["O", 0.4073, 0.9868, 0.6383], ["O", 0.0586, 0.3253, 0.6506], ["O", 0.0446, 0.5851, 0.0015], ["O", 0.8681, 0.2187, 0.6048], ["O", 0.0444, 0.2189, 0.0486], ["O", 0.9472, 0.7756, 0.982], ["O", 0.9521, 0.2107, 0.8017], ["O", 0.9225, 0.3791, 0.9832], ["Ti", 0.1748, 0.6704, 0.1028], ["Ti", 0.7506, 0.9122, 0.3254], ["O", 0.1715, 0.5878, 0.6321], ["O", 0.9777, 0.0988, 0.4275], ["O", 0.742, 0.8858, 0.9776], ["O", 0.6331, 0.6259, 0.6753], ["O", 0.3734, 0.7987, 0.3645], ["O", 0.9467, 0.9904, 0.6723], ["Ti", 0.7794, 0.4276, 0.9167], ["Ti", 0.6209, 0.2437, 0.99], ["O", 0.4357, 0.6772, 0.7479], ["O", 0.8532, 0.5888, 0.9052], ["O", 0.7579, 0.2534, 0.8972], ["O", 0.401, 0.3892, 0.0911], ["O", 0.6055, 0.232, 0.6411], ["O", 0.5517, 0.6437, 0.9593], ["O", 0.317, 0.602, 0.0069], ["Ti", 0.5104, 0.7147, 0.3563], ["O", 0.2107, 0.9307, 0.428], ["O", 0.6908, 0.0477, 0.2697], ["Ti", 0.7107, 0.2017, 0.251], ["O", 0.255, 0.3999, 0.5504], ["Ti", 0.8944, 0.2005, 0.9802], ["O", 0.4315, 0.4535, 0.8325], ["O", 0.9258, 0.0381, 0.935], ["O", 0.3955, 0.0419, 0.4111], ["O", 0.1754, 0.0219, 0.9723], ["O", 0.6195, 0.269, 0.402], ["Ti", 0.5954, 0.9262, 0.9593], ["Ti", 0.7572, 0.5177, 0.6558], ["Ti", 0.888, 0.03, 0.5296], ["Ti", 0.4428, 0.316, 0.222], ["O", 0.1163, 0.1773, 0.2635], ["P", 0.9686, 0.6525, 0.9178], ["O", 0.3225, 0.8953, 0.8634], ["O", 0.0298, 0.6722, 0.8001], ["O", 0.4849, 0.794, 0.5512], ["O", 0.8506, 0.637, 0.5953], ["O", 0.2276, 0.9867, 0.2108], ["O", 0.8574, 0.8712, 0.4478], ["Ti", 0.0571, 0.4981, 0.3222], ["O", 0.5769, 0.5925, 0.4443], ["Ti", 0.4857, 0.3081, 0.7297], ["O", 0.1441, 0.5188, 0.1719], ["O", 0.506, 0.6472, 0.2122]]}, "run_times": ["r²SCAN and HSE06 on the channel's crystal in our DFT code (4 atoms): 11 s on 16 vCPUs (Intel Xeon).", "melt and quench of the insulator on the channel with PET-MAD, 10 runs (287 atoms): 786 to 1,757 s each on 16 vCPUs (AMD EPYC, Intel Xeon).", "r²SCAN relaxation of the stack in our DFT code, 10 runs (377 atoms): 444 to 1,062 s each on 16 vCPUs (AMD EPYC, Intel Xeon).", "melt, quench and vibrations of the glass with PET-MAD, on its energy's gradient, 6 runs (107 atoms): 3,587 to 3,817 s each on 4 vCPUs (AMD EPYC).", "r²SCAN relaxation of the glass in our DFT code, 6 runs (107 atoms): 147 to 732 s each on 16 vCPUs (AMD EPYC, Intel Xeon).", "levels of the glass in our DFT code, once with HSE06 and twice with dielectric-dependent PBE0, 6 runs (107 atoms): 307 to 681 s each on 16 vCPUs (AMD EPYC, Intel Xeon)."]}